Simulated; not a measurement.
{"subject": "A step of wet etching: the Si–N bond of Si(NH₂)₂(OH)–NHSiH₃, attacked in water by water, with no further water molecules", "context": "The cluster is a free molecule that stands for one site of silicon nitride, with no lattice to hold it. The etchant is met in rinses and every aqueous bath. Clusters and etchants are crossed systematically, so this needn't be a workable etch, and one step's rate isn't a film's etch rate.", "cluster_smiles": "N[Si:1](N)(O)[NH:2][SiH3]", "etchant_smiles": "[OH2:3]", "numbered_atoms": "1 is the centre, 2 leaves it, and 3 or an atom like it attacks. Protons on N, O, S and halogens are free to move, so the names are of the starting forms.", "total_charge": 0, "method": {"search": "A learned potential (OrbMol-v2), with a correction for the solvent that we fitted to DFT, searched at random for the complexes, intermediates and saddles, with protons passing directly or by way of the other molecules. It kept only paths on which the named etchant breaks the named bond, though a water may bind the centre too, and which leave the cluster's other bonds whole. So an attack by another of the molecules, on another bond or on a capping group may be faster. Most of that search ran on a quicker network that we taught to copy the potential, which then refined the lowest. All structures are closed shells, so no path by way of radicals, or of the solid's own electrons and holes, was searched.", "structures_and_vibrations": "B3LYP-D4 in PySCF, in a C-PCM continuum of water with SMD's radii (but at least 2 Å for metals), then converged the lowest candidates, followed each saddle downhill to both its ends by relaxations in short steps, and gave the vibrations, by differences of its forces. Its basis is def2-SVP on H to F, and def2-TZVP on heavier atoms without the main groups' f functions, with diffuse functions on N, chalcogens and halogens. Every structure, vibration and energy here is from DFT or beyond. ", "energies": "Final energies are single points by PySCF, in the def2-TZVPD basis with density fitting, in SMD's continuum of water at 25 °C, with SMD18's radii for Br and I and at least 2 Å for each metal. Elements past Kr have def2's scalar-relativistic core potentials, and there is no other relativity, no spin–orbit coupling and no counterpoise correction. The second continuum is C-PCM, with 1.2 times the van der Waals radii (1.32 Å for H, and at least 2.4 Å for metals) and no surface tensions. The values in a vacuum are on the same structures. There most ions with two or more negative charges don't bind their last electrons, which only the basis holds in. CCSD(T) is a composite estimate of its basis limit in a vacuum, with ωB97M-V's solvation energy added: Hartree–Fock in quadruple zeta, MP2's correlation extrapolated from triple and quadruple zeta (both by PySCF), and Psi4's DLPNO-CCSD(T) less its local MP2 in triple zeta, with its normal cut-offs, but for a tight one on pairs and looser ones on triples. The bases are jun-cc-pV(n+d)Z for H, B to F and Al to Cl, cc-pwCVnZ for the d block, and aug-cc-pwCVnZ less its highest diffuse shell for the heavier p block, with core potentials from Cu on. The d block's outer cores and the heavier p block's d shells are correlated, and other cores are frozen. On 14 small reactions of ours, the local approximation was 0.014 eV (0.6% of their mean size) from canonical CCSD(T) on average, and at most 0.04 eV (3%), and bound every complex a little too weakly.", "charges_and_bond_orders": "Charges, Wiberg's bond orders (both in intrinsic atomic orbitals) and frontier levels are ωB97M-V's in SMD. Atoms are numbered by their lines in that point's own structure, and angles are in degrees.", "free_energies": "A free energy adds to each method's energy the zero-point and thermal terms of a rigid rotor and harmonic oscillator, with Grimme's free-rotor entropy for soft modes, at 1 mol/L. Each state is the lowest arrangement that was found for it, with no symmetry number or entropy of conformers, so values are for one bond. Changes of conformer and of hydrogen bonds, the moves of protons away from an intermediate's centre or within the reactants' and products' complexes, and a metal's uptake of water are all taken to be fast.", "barriers_and_rates": "The barrier is the largest rise in free energy along the path, from the separate reactants, their complex, or any intermediate that is reached before that rise's top. B3LYP-D4, with estimated thermal terms, judges which minima off the path are so reached. But where such a minimum seemed deep enough to raise the barrier, and its way in lay within about 30 kJ/mol of that top, ωB97M-V at 25 °C settles it for all methods. Every method's barrier is along the path that is lowest by ωB97M-V, which needn't be its own lowest. Rates are Eyring's, with no tunnelling or recrossing. The continuum is that of pure water at 25 °C at every temperature, which is a rough stand-in for a hot or concentrated bath, and its own entropy is counted in the energy. Bringing molecules together costs a gas's entropy here, so a barrier from the separate reactants probably grows too fast with temperature, by roughly 15 kJ/mol in 100 K, and these rates give no reliable activation energy."}, "known_errors": "These calculations missed their check against measurements, in every method. On 31 measured rates of molecules in water, ωB97M-V's barriers are 13 kJ/mol (17%) off on average, which is over a hundredfold in rate. It orders 49 of 53 clearly different pairs of molecules' rates rightly, but its differences are about as far off as the measured ones are large. Against 19 etch rates of Si, Ge and their compounds, each taken as one site's barrier, it's 27 kJ/mol (30%) off, and orders only 16 of 21 clear pairs rightly, so it doesn't predict selectivities. Its 22 activation energies are 30 kJ/mol (51%) too low on average. No molecule tested an oxidation, fluoride's attack on Si, or any bond of Si or Ge but Si–O, and nothing tested HfO₂, ZrO₂, a low-k film or any III–V compound but AlN. For Si–N bonds, ωB97M-V's barriers are 38 kJ/mol (40%) too low on average against six etch rates of silicon nitride, and they wrongly make it faster than silica in dilute HF. In our own tests, three new searches in place of the one, with an earlier and less thorough way of following them up, moved 102 barriers by 4 kJ/mol (6%) on average, 13 of them by over 10, and by at most 26. Converging and vibrating the structures again in a triple-zeta basis on every atom moved 21 smaller cases' barriers by 1.2 kJ/mol (1.4%) on average, and by at most 4. The forces leave out the grid's response. Adding it, on a finer grid, moved 34 structures' free energies by 0.3 kJ/mol on average (0.4% of a typical barrier), and by at most 3.", "separate_reactants": {"about": "The zero of every level is the cluster alone at 1 mol/L, and the etchant together with its waters at 55.3 mol/L, each in the continuum.", "cluster": {"centre": "Si2", "centre's_charge": 1.8, "centre's_neighbours": [{"atoms": "Si2–N5", "group": "NH(Si), which leaves", "length_ang": 1.723, "bond_order": 0.75, "charge": -1.21, "hydrogen_bonds_accepted": 0}, {"atoms": "Si2–N1", "group": "NH₂", "length_ang": 1.705, "bond_order": 0.84, "charge": -1.05, "hydrogen_bonds_accepted": 0, "angle_from_the_leaving_atom": 107}, {"atoms": "Si2–N3", "group": "NH₂", "length_ang": 1.713, "bond_order": 0.81, "charge": -1.06, "hydrogen_bonds_accepted": 0, "angle_from_the_leaving_atom": 121}, {"atoms": "Si2–O4", "group": "OH", "length_ang": 1.667, "bond_order": 0.7, "charge": -0.92, "hydrogen_bonds_accepted": 0, "angle_from_the_leaving_atom": 100}], "highest_filled_eV": -9.376, "lowest_empty_eV": 0.776}, "etchant_with_its_waters": {"molecules": "H₂O", "highest_filled_eV": -11.678}}, "mechanism": "associative: the centre takes a new group, and the bond breaks afterwards", "lowest_path_found": [{"point": "the reactants' complex", "molecules": "Si₂H₉N₃O + H₂O", "free_energy_at_25_C_kJ_per_mol": {"ωB97M-V": 7.5, "PBE0-D3(BJ)": 2.3, "r²SCAN-D4": 3.3, "LC-ωPBE-D3(BJ)": 6.3, "CCSD(T)": 8.8, "ωB97M-V in C-PCM": 10.6}, "energy_without_thermal_terms_by_ωB97M-V_kJ_per_mol": -20.3, "centre": "Si2", "centre's_charge": 1.8, "centre's_neighbours": [{"atoms": "Si2–N5", "group": "NH(Si), which leaves", "length_ang": 1.717, "bond_order": 0.77, "charge": -1.2, "hydrogen_bonds_accepted": 0}, {"atoms": "Si2–N1", "group": "NH₂", "length_ang": 1.704, "bond_order": 0.83, "charge": -1.05, "hydrogen_bonds_accepted": 0, "angle_from_the_leaving_atom": 106}, {"atoms": "Si2–N3", "group": "NH₂", "length_ang": 1.732, "bond_order": 0.76, "charge": -1.03, "hydrogen_bonds_accepted": 1, "angle_from_the_leaving_atom": 120}, {"atoms": "Si2–O4", "group": "OH", "length_ang": 1.66, "bond_order": 0.72, "charge": -0.92, "hydrogen_bonds_accepted": 0, "angle_from_the_leaving_atom": 103}]}, {"point": "saddle 1", "what": "Between the two ends of its descents, Si2–O7 forms and H12 moves from O7 to O4.", "unstable_mode_per_cm": "246i", "that_mode_mostly_changes": ["O7–H12", "Si2–O7"], "free_energy_at_25_C_kJ_per_mol": {"ωB97M-V": 95.1, "PBE0-D3(BJ)": 90.8, "r²SCAN-D4": 86.2, "LC-ωPBE-D3(BJ)": 94.0, "CCSD(T)": 103.0, "ωB97M-V in C-PCM": 107.3}, "energy_without_thermal_terms_by_ωB97M-V_kJ_per_mol": 61.1, "centre": "Si2", "centre's_charge": 1.8, "centre's_neighbours": [{"atoms": "Si2–N5", "group": "NH(Si), which leaves", "length_ang": 1.707, "bond_order": 0.77, "charge": -1.21, "hydrogen_bonds_accepted": 0}, {"atoms": "Si2–N1", "group": "NH₃", "length_ang": 1.886, "bond_order": 0.5, "charge": -0.77, "hydrogen_bonds_accepted": 0, "angle_from_the_leaving_atom": 103}, {"atoms": "Si2–N3", "group": "NH₂", "length_ang": 1.695, "bond_order": 0.84, "charge": -1.05, "hydrogen_bonds_accepted": 0, "angle_from_the_leaving_atom": 112}, {"atoms": "Si2–O4", "group": "OH", "length_ang": 1.634, "bond_order": 0.8, "charge": -0.97, "hydrogen_bonds_accepted": 0, "angle_from_the_leaving_atom": 115}, {"atoms": "Si2–O7", "group": "OH", "length_ang": 2.543, "bond_order": 0.15, "charge": -1.08, "hydrogen_bonds_accepted": 1, "angle_from_the_leaving_atom": 92}], "other_changing_bonds": [{"atoms": "O4–H12", "length_ang": 1.039, "bond_order": 0.63}, {"atoms": "O7–H12", "length_ang": 1.535, "bond_order": 0.2}]}, {"point": "intermediate 1", "what": "an adduct", "molecules": "Si₂H₁₁N₃O₂", "free_energy_at_25_C_kJ_per_mol": {"ωB97M-V": -9.1, "PBE0-D3(BJ)": -8.1, "r²SCAN-D4": -13.9, "LC-ωPBE-D3(BJ)": -8.4, "CCSD(T)": -7.8, "ωB97M-V in C-PCM": -6.3}, "energy_without_thermal_terms_by_ωB97M-V_kJ_per_mol": -55.9, "centre": "Si2", "centre's_charge": 1.77, "centre's_neighbours": [{"atoms": "Si2–N5", "group": "NH(Si), which leaves", "length_ang": 1.749, "bond_order": 0.71, "charge": -1.19, "hydrogen_bonds_accepted": 0}, {"atoms": "Si2–N1", "group": "NH₃", "length_ang": 2.053, "bond_order": 0.37, "charge": -0.77, "hydrogen_bonds_accepted": 0, "angle_from_the_leaving_atom": 88}, {"atoms": "Si2–N3", "group": "NH₂", "length_ang": 1.73, "bond_order": 0.8, "charge": -1.05, "hydrogen_bonds_accepted": 0, "angle_from_the_leaving_atom": 123}, {"atoms": "Si2–O4", "group": "OH", "length_ang": 1.747, "bond_order": 0.58, "charge": -0.94, "hydrogen_bonds_accepted": 0, "angle_from_the_leaving_atom": 94}, {"atoms": "Si2–O7", "group": "OH", "length_ang": 1.694, "bond_order": 0.67, "charge": -0.94, "hydrogen_bonds_accepted": 0, "angle_from_the_leaving_atom": 116}]}, {"point": "saddle 2", "what": "Between the two ends of its descents, Si2–N5 breaks and H18 moves from O7 to N5.", "unstable_mode_per_cm": "1484i", "that_mode_mostly_changes": ["O7–H18", "N5–H18"], "free_energy_at_25_C_kJ_per_mol": {"ωB97M-V": 91.8, "PBE0-D3(BJ)": 82.3, "r²SCAN-D4": 74.0, "LC-ωPBE-D3(BJ)": 88.8, "CCSD(T)": 96.7, "ωB97M-V in C-PCM": 100.1}, "energy_without_thermal_terms_by_ωB97M-V_kJ_per_mol": 59.3, "centre": "Si2", "centre's_charge": 1.78, "centre's_neighbours": [{"atoms": "Si2–N5", "group": "NH₂(Si), which leaves", "length_ang": 2.031, "bond_order": 0.39, "charge": -1.09, "hydrogen_bonds_accepted": 0}, {"atoms": "Si2–N1", "group": "NH₂", "length_ang": 1.714, "bond_order": 0.81, "charge": -1.05, "hydrogen_bonds_accepted": 0, "angle_from_the_leaving_atom": 93}, {"atoms": "Si2–N3", "group": "NH₃", "length_ang": 1.966, "bond_order": 0.43, "charge": -0.76, "hydrogen_bonds_accepted": 0, "angle_from_the_leaving_atom": 171}, {"atoms": "Si2–O4", "group": "OH", "length_ang": 1.684, "bond_order": 0.65, "charge": -0.93, "hydrogen_bonds_accepted": 0, "angle_from_the_leaving_atom": 95}, {"atoms": "Si2–O7", "group": "O", "length_ang": 1.64, "bond_order": 0.82, "charge": -1.12, "hydrogen_bonds_accepted": 1, "angle_from_the_leaving_atom": 79}], "other_changing_bonds": [{"atoms": "N5–H18", "length_ang": 1.264, "bond_order": 0.45}, {"atoms": "O7–H18", "length_ang": 1.278, "bond_order": 0.37}]}, {"point": "the products' complex", "molecules": "SiH₆N₂O₂ + SiH₅N", "free_energy_at_25_C_kJ_per_mol": {"ωB97M-V": -20.3, "PBE0-D3(BJ)": -23.0, "r²SCAN-D4": -26.8, "LC-ωPBE-D3(BJ)": -18.9, "CCSD(T)": -17.7, "ωB97M-V in C-PCM": -21.1}, "energy_without_thermal_terms_by_ωB97M-V_kJ_per_mol": -51.3, "centre": "Si2", "centre's_charge": 1.84, "centre's_neighbours": [{"atoms": "Si2–N5", "group": "NH₂(Si), which leaves", "length_ang": 3.789, "bond_order": 0, "charge": -1.0, "hydrogen_bonds_accepted": 1}, {"atoms": "Si2–N1", "group": "NH₂", "length_ang": 1.706, "bond_order": 0.81, "charge": -1.07, "hydrogen_bonds_accepted": 0}, {"atoms": "Si2–N3", "group": "NH₂", "length_ang": 1.704, "bond_order": 0.82, "charge": -1.06, "hydrogen_bonds_accepted": 0}, {"atoms": "Si2–O4", "group": "OH", "length_ang": 1.661, "bond_order": 0.71, "charge": -0.93, "hydrogen_bonds_accepted": 0}, {"atoms": "Si2–O7", "group": "OH", "length_ang": 1.648, "bond_order": 0.74, "charge": -0.95, "hydrogen_bonds_accepted": 0}]}], "net_reaction": {"about": "That bond's reaction with the neutral reagent, between separate molecules in the continuum with no explicit water, each at 1 mol/L but for water, which is pure. Against eight measured equilibria, ωB97M-V's net reactions are 28 kJ/mol (109%) too favourable for the four in which HF replaces a borate's OH, and 6 (47%) off on average for the rest.", "smiles": "N[Si](N)(O)N[SiH3] + O >> N[SiH3] + N[Si](N)(O)O", "free_energy_at_25_C_kJ_per_mol": {"ωB97M-V": -39.7, "PBE0-D3(BJ)": -37.1, "r²SCAN-D4": -42.0, "LC-ωPBE-D3(BJ)": -36.2, "CCSD(T)": -38.1, "ωB97M-V in C-PCM": -42.7}, "energy_without_thermal_terms_by_ωB97M-V_kJ_per_mol": -24.9}, "other_saddles_or_held_points": {"about": "These are the structures' own B3LYP-D4 energies, with no thermal terms, above the reactants' complex. None is on the paths above.", "list": [{"between": ["the products' complex", "an adduct"], "is_a_saddle": true, "energy_kJ_per_mol": 34.0, "changing_bonds_ang": ["Si–N 2.38"]}, {"between": ["intermediate 1", "an adduct"], "is_a_saddle": true, "energy_kJ_per_mol": 83.9, "changing_bonds_ang": ["N–H 1.29", "O–H 1.26"]}, {"between": ["the products' complex", "a side reaction's product"], "is_a_saddle": true, "energy_kJ_per_mol": 119.2, "changing_bonds_ang": ["N–H 1.29", "Si–N 2.00", "Si–N 2.02", "N–H 1.32"]}]}, "starts_in_the_search": 13362, "series": ["Si–NHSiH₃, with NH₂ or OH on the centre, in which what changes is the number of OH groups on the centre", "Si(NH₂)₂(OH)–NHSiH₃ with each etchant"], "structures_ang": {"the separate cluster": ["N -0.468 0.579 2.081", "Si -0.015 0.574 0.437", "N 1.290 1.677 0.331", "O -1.118 1.071 -0.710", "N 0.180 -1.072 -0.034", "Si -0.251 -1.839 -1.521", "H -0.494 1.441 2.620", "H -1.112 -0.114 2.453", "H 1.650 1.953 -0.581", "H 2.042 1.643 1.017", "H -1.260 2.024 -0.802", "H 0.674 -1.667 0.631", "H -1.722 -1.955 -1.709", "H 0.326 -3.207 -1.509", "H 0.279 -1.109 -2.703"], "the reactants' complex": ["N -0.215 0.800 -1.210", "Si -0.114 0.282 0.410", "N -0.950 -1.235 0.426", "O -0.837 1.185 1.601", "N 1.551 0.347 0.826", "Si 2.922 0.094 -0.198", "O -3.632 -0.754 -0.403", "H 0.270 1.635 -1.531", "H -1.043 0.615 -1.771", "H -0.616 -1.946 -0.226", "H -1.084 -1.671 1.340", "H -1.803 1.151 1.658", "H 1.763 0.481 1.815", "H 3.158 1.228 -1.132", "H 4.119 -0.056 0.667", "H 2.763 -1.128 -1.029", "H -2.694 -0.926 -0.128", "H -3.559 -0.101 -1.115"], "saddle 1": ["N -0.420 1.929 0.897", "Si 0.477 0.539 -0.007", "N 0.977 -0.339 1.354", "O 1.434 1.493 -0.925", "N -0.787 -0.241 -0.847", "Si -1.676 -1.631 -0.323", "O 2.241 -0.797 -1.261", "H -0.879 2.563 0.233", "H 0.205 2.511 1.468", "H 1.651 -1.092 1.253", "H 0.988 0.064 2.288", "H 1.999 0.717 -1.323", "H -0.959 0.065 -1.805", "H -2.768 -1.861 -1.302", "H -0.844 -2.861 -0.248", "H -2.265 -1.411 1.022", "H 1.785 -1.232 -1.996", "H -1.158 1.584 1.524"], "intermediate 1": ["N 1.771 0.929 0.786", "Si -0.187 0.409 0.449", "N -0.422 2.044 -0.064", "O -1.863 -0.061 0.303", "N 0.397 -0.843 -0.623", "Si -0.551 -2.115 -1.290", "O -0.163 0.050 2.104", "H 1.838 1.695 1.461", "H 2.270 1.230 -0.056", "H -1.316 2.352 -0.436", "H 0.326 2.685 -0.310", "H -2.306 0.227 -0.506", "H 1.389 -0.891 -0.846", "H -1.639 -1.648 -2.193", "H 0.364 -2.962 -2.106", "H -1.183 -3.002 -0.275", "H 2.299 0.147 1.181", "H -1.027 -0.246 2.424"], "saddle 2": ["N -1.675 -0.737 0.305", "Si -0.302 -0.168 -0.547", "N -1.372 0.077 -2.178", "O 0.030 1.482 -0.486", "N 0.957 -0.650 0.973", "Si 1.984 0.487 1.790", "O 0.831 -1.046 -1.342", "H -1.647 -0.997 1.286", "H -2.618 -0.757 -0.073", "H -2.187 0.686 -2.054", "H -0.798 0.502 -2.912", "H -0.322 1.955 0.282", "H 0.614 -1.407 1.570", "H 2.796 -0.198 2.831", "H 1.218 1.572 2.462", "H 2.902 1.111 0.807", "H -1.715 -0.812 -2.557", "H 1.306 -1.099 -0.156"], "the products' complex": ["N 0.976 1.842 -0.164", "Si -0.390 1.424 0.769", "N 0.187 0.597 2.143", "O -1.290 2.652 1.433", "N -0.345 -1.422 -1.732", "Si 0.583 -2.454 -0.673", "O -1.440 0.662 -0.246", "H 0.876 2.100 -1.143", "H 1.780 2.300 0.258", "H -0.419 0.421 2.940", "H 0.890 -0.131 2.046", "H -1.915 3.104 0.848", "H -1.149 -1.866 -2.182", "H 1.222 -3.614 -1.351", "H 1.645 -1.625 -0.057", "H -0.337 -2.967 0.369", "H 0.191 -0.943 -2.459", "H -1.065 -0.082 -0.799"]}, "run_times": ["search by a learned potential (OrbMol-v2) plus a model of solvation, 3 runs (11 to 18 atoms): 59 to 1,403 s each on 16 vCPUs (AMD EPYC, Intel Xeon).", "convergence of saddles, with the descents to their ends, by B3LYP-D4 in C-PCM water, in PySCF, 6 runs (18 atoms): 331 to 884 s each on 4 vCPUs (AMD EPYC, Intel Xeon).", "relaxation of the lowest candidates by B3LYP-D4 in C-PCM water, in PySCF, 7 runs (3 to 18 atoms): 17 to 310 s each on 4 vCPUs (AMD EPYC).", "vibrations by B3LYP-D4 in C-PCM water, in PySCF, 6 runs (15 to 18 atoms): 123 to 202 s each on 16 vCPUs (AMD EPYC).", "search by a learned potential (OrbMol-v2) plus a model of solvation, 2 runs (3 to 7 atoms): 10 to 22 s each on 4 vCPUs (AMD EPYC).", "vibrations by B3LYP-D4 in C-PCM water, in PySCF, 3 runs (3 to 11 atoms): 7 to 155 s each on 4 vCPUs (AMD EPYC).", "def2-TZVPD single points in PySCF, in four functionals in SMD water, and in ωB97M-V also in C-PCM and a vacuum, 9 runs (3 to 18 atoms): 18 to 395 s each on 4 vCPUs (AMD EPYC, Intel Xeon)."]}